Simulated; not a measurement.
{"formula": "RbInP2O7", "space_group": "P2_1/c", "property": "surface energy and band edges", "of": {"face": "(0 0 1)", "termination": "half a plane of O, with O at 0.18 Å beneath it as cut"}, "method": {"name": "r²SCAN on a slab, with HSE06 for the band edges that are marked so", "program": "dft", "known_error": "In our tests on ten faces, ionisation energies were on average 0.4 eV off in HSE06 and 0.8 in r²SCAN, and up to 1.1 and 1.7 too low (MgO), and seven faces' affinities 0.3 and 0.4 eV off on average, and up to 0.9 and 1.2; the surface energy is untested."}, "notes": ["The band edges are the crystal's own, and leave out the face's states in the gap.", "The cut leaves half of one plane on each side, and a face that ends in a whole plane can have very different values.", "The cut breaks 7.6 Rb–O (2.87 to 3.30 Å) and 5.1 In–O (2.11 to 2.16 Å) bonds per nm², for the two new faces together.", "The slab is bare and stoichiometric. A learned potential (PET-OMat) chose its cut and starting positions, from which r²SCAN relaxed it, with its middle held. A reconstruction may have been missed.", "The remaining notes are on the crystal's structure and ground state.", "The gap in r²SCAN is typically 20 to 30% too narrow, by our tests."], "caution": "Some of these results are doubtful; see the notes after them.", "values": {"surface_energy_J_per_m2": 0.54, "ionisation_energy_eV": 7.59, "electron_affinity_eV": 2.75, "ionisation_energy_hse06_eV": 8.45, "electron_affinity_hse06_eV": 2.45, "gap_at_face_eV": 3.87, "filled_surface_states_above_valence_top_eV": 0.44, "empty_surface_states_below_conduction_bottom_eV": 0.54, "tensile_surface_stress_averaged_over_directions_N_per_m": 0.9, "outer_atoms_move_out_from_slab_middle_A": {"O": 0.06}}, "structure": {"cell": {"a": 7.553, "b": 10.481, "c": 8.536, "beta": 105.56}, "sites": [["Rb", "4e", 0.1844, 0.1818, 0.0536], ["In", "4e", 0.2362, 0.5992, 0.2573], ["P", "4e", 0.1302, 0.5988, 0.8257], ["P", "4e", 0.4375, 0.6364, 0.6889], ["O", "4e", 0.0067, 0.0016, 0.2215], ["O", "4e", 0.0755, 0.731, 0.7539], ["O", "4e", 0.1371, 0.5913, 0.0022], ["O", "4e", 0.3232, 0.604, 0.5194], ["O", "4e", 0.335, 0.5687, 0.8109], ["O", "4e", 0.3697, 0.0805, 0.7672], ["O", "4e", 0.4528, 0.7217, 0.2302]], "relaxed_in": "r²SCAN", "starting_structure": "a measured one from the Crystallography Open Database", "slab": {"atoms": 132, "thickness_A": 24.7, "surface_cell": {"a": 7.55, "b": 10.48, "gamma": 90.0}}}, "ground_state": {"method": "r²SCAN", "program": "dft", "energy_above_hull_meV_per_atom": 0, "magnetic_order": "none"}, "notes_on_the_results": {"notes": ["The surface stress isn't converged with thickness: a thinner slab gives 1.1 N/m."]}, "run_times": {"this_property": ["The learned potential PET-OMat, first guess at the structure, which DFT may not use (44 atoms): 16 s on 4 vCPUs (Intel Xeon).", "The learned potential PET-OMat, screening and relaxations of candidate slabs, 4 runs: from 3.4 min (at most 128 atoms, 1 face) to 21 min (at most 200 atoms, 7 faces) on 16 vCPUs (AMD EPYC), summing to 42 min.", "r²SCAN relaxation in a fixed cell, 6 runs (cell with vacuum): from 30 s (88 atoms, 4 k-points, 8 steps) to 3.2 min (132 atoms, 4 k-points, 9 steps) on 16 vCPUs, summing to 13 min.", "r²SCAN single point, 12 runs: from 7 s (44 atoms, 18 k-points) to 95 s (132 atoms, 6 k-points, cell with vacuum) on 16 vCPUs, summing to 7.6 min.", "r²SCAN single point with band energies, 3 runs (132 atoms, 6 k-points, cell with vacuum): from 4.0 min (bands at 14 k-points) to 5.2 min (bands at 17 k-points) on 16 vCPUs (Intel Xeon), summing to 14 min.", "r²SCAN single point with band energies, 2 runs (44 atoms, bands at 1 k-point): 37 s (8 k-points) and 44 s (12 k-points) on 4 vCPUs (Intel Xeon).", "HSE06 single point (44 atoms, 8 k-points): 32 s on 32 vCPUs (Intel Xeon).", "HSE06 single point, 3 runs (88 atoms, cell with vacuum): from 2.1 min (2 k-points) to 3.9 min (4 k-points) on 16 vCPUs (Intel Xeon), summing to 8.4 min.", "Together these used 23 vCPU-hours.", "These runs were for 3 cuts of its faces together."]}}